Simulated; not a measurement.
{"step": "Ru(dmbd)(CO)3* + O* → Ru(CH3C(CH)C(CH2)CH3)(CO)3* + OH*", "covered_by": "O*, 12 in the cell, or 7.5 a nm²", "abbreviations": {"dmbd": "2,3-dimethylbutadiene, C6H10"}, "face": "Ru(0001)", "about": "Part of a network of reactions for the thermal atomic layer deposition of Ru on itself. The slab was cut from the crystal at rev-vdW-DF2's lattice (a = 2.711, c = 4.276 Å), and is 6.4 Å thick, with its lowest 50% of atoms held. In rev-vdW-DF2's tests of this slab with Cl, CO and an adatom, a finer k-mesh than the energies' moved an energy of adsorption by up to 0.01 eV (0.5%), a wider cell (where the site was the same) by 0.01 eV (0.6%), and more held layers by 0.07 eV (3.3%), where the percentages are of those energies' mean size.", "method": "Plane-wave PAW DFT in our DFT code. rev-vdW-DF2 made the structures and vibrations, from starts that learned potentials proposed, and r²SCAN+rVV10, optB88-vdW and RPBE are single points on those structures. optB88-vdW is close kin to rev-vdW-DF2, so their agreement shows little. RPBE has no dispersion, so it binds large fragments too weakly, to the slab and to each other. A star marks what is adsorbed. Energies are electronic, with no zero-point energy unless they say so. PET-MAD ran with D3 dispersion. The slab is Ru100, with its lowest 50 atoms held, in a cell of 1.59 nm² by 25 Å, with a dipole correction. Its k-mesh is 2×2 shifted for structures and 3×3 shifted for energies, which are extrapolated from a Gaussian smearing of 0.2 eV. Each energy had a search for lower electronic states. rev-vdW-DF2's also tested for a magnet, and the other methods have spin only where it found one. In a bond or a structure the slab's atoms are marked (s) and the layer's (l), and z is from the slab's highest atom under the layer alone. Atoms count as bonded within 1.22 times the sum of their covalent radii plus 0.1 Å, and hollows of different stacking aren't told apart. Wavenumbers are with the slab held still, so by the reduced mass the stretch of a bond to one of its atoms is too low, by up to about half where that atom is much the lighter. The layer is held still too, so the stretch of a heavy atom's bond to one of its light atoms can be several times too low. The layer's copies are spectators, and whatever the equation names is added to them. Every structure has that same count, which stay whole on the slab but are arranged anew, and its energy is taken against the layer alone, as its own search arranged it, which needn't be the lowest way. What is added can squeeze the spectators into the rest of a small cell, which can cost more than on a wide face at this coverage. Only a metal atom that is added, bare or in a complex, may bond to spectators, and not if one of its ligands is their like. Any other bond to one counts as another species, and so as another step. Whether such a layer would form, or last at a process's temperature, isn't tested here. Each reactant and product is at its lowest found, in a cell of its own with the whole layer. But Ru(dmbd)(CO)3* was sought by landing the free molecule, so a lower form may lie behind a barrier. A path may pass through such a form, and the values still count from the given one.", "the_layer_alone_in_rev-vdW-DF2": {"copies_by_their_bonds": {"O to 3 Ru": 12}}, "search": "The learned potential PET-MAD began 18 scans and 40 guesses with the bonds half made, tried tops in 64 further arrangements of the spectators, and refined the lowest. DFT tried 3 of its lowest paths, and a lower one may exist. Moves between sites, of the spectators too, are taken to be faster than the step.", "known_errors": ["Against 15 barriers of small molecules on Ru, Rh, Ir and NiAl, derived from measurements (three are those of functionals that match molecular beams, one of them RPBE), the mean absolute error was 0.41 eV (46% of the mean size) in rev-vdW-DF2, 0.50 (55%) in r²SCAN+rVV10, 0.35 (39%) in optB88-vdW and 0.16 (18%) in RPBE. On average rev-vdW-DF2 put the 7 from the gas 0.56 eV (77%) too low, the 5 splittings on the surface 0.29 eV (31%) too low and the 3 recombinations 0.28 eV (22%) too high. In rev-vdW-DF2, 29 differences between them of over 0.2 eV (0.87 on average) were 58% off, and 86% had the right sign. So rev-vdW-DF2 missed our pass mark (0.2 eV and 25%, with differences under 50% off and 85% right in sign). RPBE met it. Trends between faces are barely tested. No measured case had a halogen, a precursor or a large ligand, or was on Mo or a silicide.", "In all 26 whole reactions that were checked against tabulated enthalpies (of metal halides, carbonyls and RuO₄), all four methods put the way from the gaseous precursor to the film too far uphill, by a mean 1.6 to 1.9 eV a molecule (47% to 57% of the mean size). Their spread doesn't show this error, and how it's shared among the steps is unknown.", "That check is of clean faces. Among spectators only two values were checked, water's binding among O on Ru and CO's barrier to burning among O on Rh (with 0.44 of a layer, against the measured 0.5), and the mean absolute error was 0.18 eV (20% of the mean size) in rev-vdW-DF2, 0.33 (37%) in r²SCAN+rVV10, 0.18 (21%) in optB88-vdW and 0.27 (30%) in RPBE. These are too few for a pass.", "A lower arrangement may exist. A fragment that is no step's reactant has seldom had such a start.", "Of 161 random states and tops on covered faces, a search twice as long from another seed found one lower by over 0.1 eV for 29 (18%), by 1.12 eV at most, and only a higher one for 25. It found one for 1 of the 2 that had none.", "In 14 random cases with no spin in the narrower cells, VASP's r²SCAN+rVV10 gave the saddles' heights over their two ends within 0.008 eV of this program's on average (1.0% of their mean size), and 0.04 eV at worst."], "outcome": "The top is a saddle that was converged on DFT's forces, with a negative curvature along its mode. DFT relaxations from its two sides gave the structures before and after it. Those could stop at 0.05 eV/Å, so either may be a shelf and no true minimum.", "top_above_the_reactants_eV": {"covered": {"rev-vdW-DF2": 1.39, "r²SCAN+rVV10": 1.41, "optB88-vdW": 1.41, "RPBE": 1.16, "range": "0.25 eV, 19% of their mean size (0.02 eV without RPBE)"}, "clean": {"rev-vdW-DF2": 1.93, "r²SCAN+rVV10": 2.11, "optB88-vdW": 1.98, "RPBE": 1.68}}, "rise_of_the_top_from_the_clean_face_eV": {"rev-vdW-DF2": 1.51, "r²SCAN+rVV10": 1.56, "optB88-vdW": 1.48, "RPBE": 1.77, "range": "0.29 eV, 18% of their mean size (0.08 eV without RPBE)", "signs": "agree"}, "rates": {"about": "By transition-state theory, at kT/h over the highest in free energy of the top and the two sides, with no tunnelling, diffusion or count of equivalent paths. Where two fragments meet, a constant is per site, and is to be multiplied by both coverages. The adsorbate's atoms vibrate harmonically on a rigid slab, with imaginary modes and those under 50 cm⁻¹ raised to that, which understates the entropy of what is loosely bound. They leave out the layer's own vibrations and the entropy of its arrangements. The products apart have no energy here, so no rise to them is counted.", "°C": [200, 300, 400], "forward": {"rev-vdW-DF2_zero_point_change_to_the_top_eV": -0.14, "rev-vdW-DF2_prefactor_over_the_top_at_300_°C_per_s": "5.0e+13", "log10_rate_constant_per_s": {"rev-vdW-DF2": [0.3, 2.7, 4.4], "r²SCAN+rVV10": [0.1, 2.6, 4.3], "optB88-vdW": [0.1, 2.5, 4.2], "RPBE": [2.8, 4.7, 6.1], "range": [2.7, 2.2, 1.9], "range_without_RPBE": [0.2, 0.2, 0.2]}}}, "in_rev-vdW-DF2": {"apart": {"Ru(dmbd)(CO)3*": "Ru to 3 Ru; C to 1 Ru (×2); C to 3 Ru; C to 2 Ru; O to 1 Ru", "O*": "O to 3 Ru"}, "along_the_path": {"before": {"eV_against_the_top_on_the_structures_mesh": -1.03, "parting_C2–H4_Å": 1.1, "forming_H4–O24_Å": 2.13, "bonded": "Ru to 3 Ru; C to 1 Ru (×2); C to 3 Ru; O to 1 Ru (×2); O to 3 Ru"}, "top": {"eV_against_the_top_on_the_structures_mesh": 0.0, "parting_C2–H4_Å": 1.35, "forming_H4–O24_Å": 1.29, "bonded": "Ru to 3 Ru; C to 1 Ru (×2); C to 3 Ru; O to 1 Ru (×2); O to 2 Ru"}, "after": {"eV_against_the_top_on_the_structures_mesh": -0.6, "parting_C2–H4_Å": 2.27, "forming_H4–O24_Å": 0.98, "bonded": "Ru to 3 Ru; C to 1 Ru (×2); C to 3 Ru; O to 1 Ru (×2); O to 2 Ru"}}, "at_the_top": {"bonds_to_the_slab_Å": {"Ru1–Ru(s)": [2.68, 2.85, 3.06], "C2–Ru(s)": [2.22], "C18–Ru(s)": [2.1, 2.11, 2.35], "O19–Ru(s)": [2.21], "C22–Ru(s)": [2.0], "O23–Ru(s)": [2.39], "O24–Ru(s)": [2.02, 2.02]}, "own_bonds_Å": {"Ru1–C2": 2.53, "C2–H4": 1.35, "Ru1–C5": 2.32, "C2–C5": 1.44, "C5–C6": 1.5, "Ru1–C10": 2.2, "C5–C10": 1.45, "Ru1–C11": 2.17, "C10–C11": 1.43, "C10–C14": 1.5, "Ru1–C18": 2.13, "C18–O19": 1.25, "Ru1–C20": 1.87, "C20–O21": 1.15, "Ru1–C22": 2.08, "C22–O23": 1.21}, "bader_charge_e": -1.15, "bader_charges_e": {"Ru1": 0.7, "C2": -0.41, "C5": -0.06, "C6": 0.02, "C10": -0.07, "C11": -0.13, "C14": 0.04, "C18": 0.44, "O19": -1.04, "C20": 0.97, "O21": -1.08, "C22": 0.63, "O23": -1.09, "O24": -0.84}, "work_function_eV": {"the_layer_alone": 6.06, "with_it": 5.16}, "wavenumbers_cm-1": "1378i 58 66 71 89 114 125 129 138 159 173 190 201 201 215 236 268 295 317 339 355 374 379 390 411 415 452 454 470 486 487 493 508 541 543 578 607 738 775 804 895 945 962 981 1000 1016 1087 1094 1211 1252 1294 1338 1358 1368 1375 1416 1425 1431 1441 1450 1467 1604 2007 2940 2943 3011 3012 3034 3040 3044 3064 3116", "to_the_nearest_spectators_Å": ["H3–O(l) 2.24", "H8–O(l) 2.34", "C18–O(l) 2.77"], "structure_Å": "Ru1 0.00 0.00 2.31; C2 0.49 2.48 2.13; H3 1.56 2.34 2.33; H4 0.32 3.80 1.90; C5 -0.34 2.10 3.25; C6 -1.63 2.81 3.52; H7 -1.48 3.48 4.38; H8 -1.93 3.43 2.67; H9 -2.47 2.14 3.77; C10 0.16 1.13 4.20; C11 1.40 0.46 3.91; H12 2.23 0.97 3.42; H13 1.69 -0.34 4.59; C14 -0.62 0.81 5.45; H15 -0.28 -0.13 5.89; H16 -0.45 1.61 6.19; H17 -1.70 0.75 5.27; C18 1.57 -1.19 1.48; O19 2.54 -1.76 2.01; C20 -0.57 -1.53 3.24; O21 -0.91 -2.44 3.85; C22 -1.97 0.20 1.69; O23 -3.10 0.22 2.15; O24 0.31 5.03 1.54; Ru(s) 0.29 -2.03 0.05; Ru(s) -1.11 0.25 -0.11; Ru(s) 1.63 0.30 -0.01; Ru(s) 0.20 2.57 -0.07; Ru(s) 3.04 -2.09 -0.12; Ru(s) -3.78 0.25 -0.14; Ru(s) 1.66 4.88 0.05; Ru(s) -0.96 4.94 -0.03; O(l) 3.03 1.14 1.14; O(l) -3.70 3.32 1.13; O(l) 0.42 -3.69 1.18"}}, "notes": ["Some of the clean face's values are from a cell of another width."], "doubts": ["Some of these results are doubtful; see the notes after them."], "notes_on_the_results": {"doubts": ["Ru(dmbd)(CO)3* has a ligand that touches its Ru only by another atom than the usual C, which is 2.63 Å away.", "In rev-vdW-DF2 2 of 7 starts of Ru(dmbd)(CO)3* didn't stay as they were. The lowest of those became Ru(dmbd)(CO)2* + CO*, 0.21 eV below the given state, which may be short-lived.", "Ru(dmbd)(CO)3* on the clean face has a ligand that touches its Ru only by another atom than the usual C, which is 2.70 Å away.", "In rev-vdW-DF2 1 of 4 starts of Ru(dmbd)(CO)3* on the clean face didn't stay as they were. The lowest of those became Ru(dmbd)(CO)2* + CO*, 0.15 eV above the given state, which may be short-lived."]}, "run_times": ["a search for a fragment's layers with the learned potential PET-MAD (137 atoms): 3,325 s on 16 vCPUs (AMD EPYC).", "anneals by molecular dynamics, and relaxations with a learned potential, and not DFT (112 atoms): 113 s on one shared H100.", "relaxations with a learned potential, and not DFT (112 atoms): 1 s on one shared H100.", "rev-vdW-DF2 relaxation of a slab in our DFT code, 4 runs (112 atoms): 83 to 99 s each on 16 vCPUs (AMD EPYC).", "rev-vdW-DF2 single point on a slab in our DFT code, with a search for lower electronic states, 4 runs (112 to 136 atoms): 46 to 923 s each on 16 vCPUs (AMD EPYC).", "a search for a fragment's poses with the learned potential PET-MAD (123 atoms): 978 s on 16 vCPUs (AMD EPYC).", "a search for a step's saddles with the learned potential PET-MAD, 2 runs (124 to 136 atoms): 827 to 2,151 s each on 16 vCPUs (AMD EPYC).", "a search for a fragment's poses among spectators with the learned potential PET-MAD (135 atoms): 970 s on 16 vCPUs (AMD EPYC).", "rev-vdW-DF2 search for a saddle and its ends in our DFT code, with the learned potential PET-MAD choosing the steps (136 atoms): 1,806 s on 16 vCPUs (AMD EPYC).", "r²SCAN+rVV10 single point on a slab in our DFT code, with a search for lower electronic states, 2 runs (112 to 136 atoms): 363 to 423 s each on 16 vCPUs (AMD EPYC).", "optB88-vdW single point on a slab in our DFT code, with a search for lower electronic states, 2 runs (112 to 136 atoms): 110 to 134 s each on 16 vCPUs (AMD EPYC).", "RPBE single point on a slab in our DFT code, with a search for lower electronic states, 2 runs (112 to 136 atoms): 75 to 99 s each on 16 vCPUs (AMD EPYC).", "rev-vdW-DF2 force constants of an adsorbate by finite differences in our DFT code, 4 runs (136 atoms): 1,135 to 1,396 s each on 16 vCPUs (AMD EPYC)."]}